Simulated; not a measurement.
{"formula": "CaPd5Sn", "space_group": "P4/mmm", "property": "electric field gradients and quadrupole couplings", "method": {"name": "r²SCAN", "program": "our DFT code", "known_error": "In our tests on 74 crystals, 83 quadrupole couplings of various elements lay typically 10% from the measured ones, and within 25% four times in five, though small ones can be far off."}, "notes": ["The gradients are for atoms at rest. Vzz is the tensor's principal value of largest size. A coupling is the size of eQVzz/h, for the isotope's tabulated quadrupole moment Q (Stone, IAEA, INDC(NDS)-0833, 2021). A site's number counts its element's sites in the structure's order.", "Spin–orbit coupling is left out, which can move the gradients at and beside Sn. In our tests it moved some heavy elements' by next to nothing, and Bi's in Bi₂Se₃ by over half."], "caution": "Some of these results are doubtful; see the notes after them.", "values": {"sites": {"Ca": {"Vzz_1e21_V_per_m2": -0.38, "asymmetry": 0.0, "Vzz_axis": "along c", "isotope": "43Ca", "quadrupole_coupling_size_MHz": 0.378, "highest_NQR_line_MHz": 0.081}, "Pd1": {"Vzz_1e21_V_per_m2": -10.1, "asymmetry": 0.0, "isotope": "105Pd", "quadrupole_coupling_size_MHz": 162, "highest_NQR_line_MHz": 48.6}, "Pd2": {"Vzz_1e21_V_per_m2": -5.25, "asymmetry": 1.0, "isotope": "105Pd", "quadrupole_coupling_size_MHz": 83.8, "highest_NQR_line_MHz": 22.2}, "Sn": {"Vzz_1e21_V_per_m2": -5.38, "asymmetry": 0.0}}}, "structure": {"cell": {"a": 4.108, "c": 7.459}, "sites": [["Ca", "1a", 0, 0, 0], ["Pd", "1c", 0.5, 0.5, 0], ["Pd", "4i", 0, 0.5, 0.2776], ["Sn", "1d", 0.5, 0.5, 0.5]], "relaxed_in": "r²SCAN", "starting_structure": "a calculated one from the Alexandria database"}, "ground_state": {"method": "r²SCAN", "program": "our DFT code", "energy_above_hull_meV_per_atom": 87, "magnetic_order": "none"}, "notes_on_the_results": {"notes": ["The gradient at Pd1 and Pd2 is what is left of large parts that cancel. In our repeats of gradients over 0.3 × 10²¹ V/m² that passed our other checks, our DFT code's and VASP's sizes differed by over a quarter at 3 of 36 sites of Pd and 12 of 55 of Pt.", "At Pd1, Pd2 and Sn, a coarser mesh of k-points may change the gradient by up to a quarter, or by 0.04 × 10²¹ V/m² where it is small.", "Where the asymmetry is near 1, Vzz's sign and axis say little."]}, "run_times": {"this_property": ["Our DFT code, r²SCAN single point with electric field gradients (7 atoms, 3,150 k-points): 7 s on 16 vCPUs (AMD EPYC).", "Our DFT code, r²SCAN single point with electric field gradients (7 atoms, 1,452 k-points): 39 s on 4 vCPUs (Intel Xeon).", "Together these used 4.5 vCPU-minutes."]}}